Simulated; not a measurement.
{"formula": "Sc3BO6", "space_group": "Cmc2_1", "property": "spin–orbit splittings at the band edges", "method": {"name": "r²SCAN with spin–orbit coupling", "program": "dft", "known_error": "In our tests on 11 semiconductors with no atom heavier than tellurium, r²SCAN's split-off energies were typically 5% under the measured ones (in Carrier and Wei, arXiv:cond-mat/0403409), while its gaps are usually too narrow, and its spin splittings have had only one test against measurement (Sakano et al., arXiv:1205.3005)."}, "notes": ["The bands, and so the gap, were made self-consistent with spin–orbit coupling, with no atom moved.", "Coordinates of k are in the reciprocal axes of the conventional cell.", "The remaining notes are on the crystal's structure and ground state.", "The gap in r²SCAN is typically 20 to 30% too narrow, by our tests."], "values": {"r²SCAN_gap_without_the_coupling_eV": 4.32, "r²SCAN_gap_with_the_coupling_eV": 4.32, "valence_top_at": "zone-boundary point k = (0, 1, 0)", "conduction_bottom_at": "near k = (0, 1, 0.17)", "valence_spin_splitting_meV": 0, "valence_spin_splitting_coefficient_α_eV_Å": "under 0.05", "conduction_spin_splitting_meV": 0}, "structure": {"cell": {"a": 8.159, "b": 10.212, "c": 4.84}, "sites": [["Sc", "4a", 0, 0.1021, 0], ["Sc", "8b", 0.1903, 0.3933, 0.0569], ["B", "4a", 0, 0.3044, 0.6066], ["O", "4a", 0, 0.2942, 0.3001], ["O", "4a", 0, 0.4411, 0.72], ["O", "8b", 0.1447, 0.24, 0.742], ["O", "8b", 0.1617, 0.0198, 0.281]], "relaxed_in": "r²SCAN", "starting_structure": "a calculated one from the Alexandria database"}, "ground_state": {"method": "r²SCAN", "program": "dft", "energy_above_hull_meV_per_atom": 56, "magnetic_order": "none"}, "notes_on_the_results": {"notes": ["Without the coupling, neither edge is a threefold level that lies clear of the other bands, so no split-off energy is given.", "Spins at the valence edge: the band's two branches lie within 1 meV of each other. Near the zone-boundary point k = (0, 1, 0) they have no splitting that is linear in k, or one with a coefficient under 0.05 eV Å. The fit gives about 0.006, which is too small to be resolved here.", "Spins at the conduction edge: the band's two branches lie within 1 meV of each other. The edge is a valley away from the k-points at which time reversal makes them meet, so it has no linear coefficient."]}, "run_times": {"this_property": ["r²SCAN+SOC single point with band energies (20 atoms, 54 k-points, with a search for the band edges over many further k-points): 55 s on 16 vCPUs (Intel Xeon)."]}}